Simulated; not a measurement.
{"formula": "GeO2", "space_group": "P4_2/mnm", "property": "lattice thermal conductivity", "of": {"temperature_K": 600}, "method": {"name": "the phonons' Boltzmann equation with three-phonon, four-phonon and isotope scattering, and wave-like tunnelling between branches, on forces from r²SCAN", "program": "The DFT code, phono3py 4.13 and FourPhonon 1.3, with our own scripts for the force constants", "known_error": "In our test of r²SCAN near 300 K on 44 crystals that are bonded in three dimensions, it lay typically 13% above single crystals' measured values and 50% above polycrystals', and one in ten was off by a factor of 2."}, "notes": ["The conductivity is a mean over directions, for the perfect lattice as it is at 0 K, whether or not that survives to this temperature.", "The force constants were fitted to the forces in 108 randomly displaced supercells, with Born charges found by perturbation theory with r²SCAN.", "The strongest bonds set the cubic forces' share, which says little of a loosely held atom.", "The carriers' medians are weighted by the heat that each mode carries, and that of the free path needn't be the product of the other two. These medians follow whichever modes still carry the heat, so more scattering can raise them.", "Branches are counted from the lowest at each wavevector.", "The phonons' mesh has 2,057 wavevectors, and a listed mode's share of the heat is that of all its equivalent wavevectors together. The modes nearest Γ also stand for the longer waves that the mesh misses, so their shares, and those of the lowest frequencies, depend on the mesh.", "Tunnelling between branches is in the conductivity, and is left out of the shares of the heat and of the medians. Tunnelling isn't calculated again for any figure in grains, with one isotope or without four-phonon scattering.", "The grains' walls are taken to scatter every phonon.", "Wavevectors q are in the reciprocal axes of the conventional cell.", "The remaining notes are on the crystal's structure and ground state.", "The gap in r²SCAN is typically 20 to 30% too narrow, by our tests."], "values": {"conductivity_W_per_m_K": 20, "conductivity_by_axis_W_per_m_K": {"a": 17, "b": 17, "c": 27}, "isotopically_pure_conductivity_W_per_m_K": 21, "conductivity_in_100_nm_grains_W_per_m_K": 14, "lattice_thermal_diffusivity_mm2_per_s": 5.1, "isochoric_heat_capacity_MJ_per_m3_K": 3.97, "heat_carriers": {"median_free_path_nm": 20, "median_speed_km_per_s": 4.7, "median_lifetime_ps": 4.0, "percent_of_heat_capacity_that_carries_half_the_heat": 2.1}, "frequency_below_which_heat_is_carried_cm-1": {"50%": 142, "90%": 354}, "percent_of_heat_by_frequency_cm-1": {"0 to 50": 14, "50 to 100": 20, "100 to 150": 18, "150 to 200": 14, "200 to 250": 11, "250 to 300": 6, "300 to 350": 5, "350 to 400": 4, "400 to 450": 2, "over 450": 4}, "percent_of_heat_by_branch": {"1": 28, "2": 18, "3": 24, "4": 8, "5": 6, "6": 3, "7 to 18": 13}, "modes_that_carry_the_most_heat": [{"branch": 3, "at": "q = (1/11, 0, 1/17)", "equivalent_wavevectors": 8, "frequency_cm-1": 85, "speed_km_per_s": 9.0, "lifetime_ps": 18, "percent_of_heat": 3.4}, {"branch": 3, "at": "q = (0, 0, 1/17)", "equivalent_wavevectors": 2, "frequency_cm-1": 66, "speed_km_per_s": 9.6, "lifetime_ps": 49, "percent_of_heat": 3.0}, {"branch": 1, "at": "q = (1/11, 0, 0)", "equivalent_wavevectors": 4, "frequency_cm-1": 35, "speed_km_per_s": 5.0, "lifetime_ps": 84, "percent_of_heat": 2.8}, {"branch": 3, "at": "q = (1/11, 0, 0)", "equivalent_wavevectors": 4, "frequency_cm-1": 50, "speed_km_per_s": 7.2, "lifetime_ps": 30, "percent_of_heat": 2.1}, {"branch": 1, "at": "q = (1/11, 1/11, 1/17)", "equivalent_wavevectors": 8, "frequency_cm-1": 46, "speed_km_per_s": 4.2, "lifetime_ps": 45, "percent_of_heat": 1.7}, {"branch": 1, "at": "q = (0, 0, 1/17)", "equivalent_wavevectors": 2, "frequency_cm-1": 34, "speed_km_per_s": 4.9, "lifetime_ps": 83, "percent_of_heat": 1.3}, {"branch": 2, "at": "q = (0, 0, 1/17)", "equivalent_wavevectors": 2, "frequency_cm-1": 34, "speed_km_per_s": 4.9, "lifetime_ps": 83, "percent_of_heat": 1.3}, {"branch": 1, "at": "q = (1/11, 1/11, 0)", "equivalent_wavevectors": 4, "frequency_cm-1": 31, "speed_km_per_s": 3.3, "lifetime_ps": 99, "percent_of_heat": 1.3}], "heat_capacity_weighted_anharmonic_linewidth_percent_of_frequency": 2.1, "cubic_forces_at_classical_thermal_displacements_percent_of_harmonic": 15, "four_phonon_percent_of_heat_carrying_phonons_scattering": 5, "tunnelling_percent_of_conductivity": 2}, "structure": {"cell": {"a": 4.411, "c": 2.87}, "sites": [["Ge", "2a", 0, 0, 0], ["O", "4f", 0.306, 0.306, 0]], "relaxed_in": "r²SCAN", "starting_structure": "a calculated one from the Materials Project"}, "ground_state": {"method": "r²SCAN", "program": "dft", "energy_above_hull_meV_per_atom": 0, "magnetic_order": "none"}, "notes_on_the_results": {"notes": ["The conductivity would be 6% higher without four-phonon scattering, and 2% higher in the relaxation-time approximation.", "Our own correction for the longest sound waves, which phono3py's mesh samples poorly, gives 9% of the conductivity.", "A separate calculation of its harmonic spectrum, by frozen waves, found no imaginary mode at its own wavevectors.", "The remaining notes are on the crystal's structure and ground state.", "The crystal's relaxation began in space group Pnnm with 6 atoms in the primitive cell, and ended within 0.03 Å of the higher symmetry of space group P4_2/mnm."]}, "run_times": {"this_property": ["Drawing of randomly displaced supercells: 1 s on 4 vCPUs (AMD EPYC).", "r²SCAN single point, 112 runs: from 4 s (18 atoms, 18 k-points) to 15 s (30 atoms, 15 k-points) on 4 vCPUs (AMD EPYC), summing to 15 min.", "r²SCAN DFPT permittivity and Born charges with their ground state (6 atoms, 250 k-points, 250-point k-mesh for the density and further k-points of its own for the field's response): 10 s on 4 vCPUs (AMD EPYC).", "phono3py and FourPhonon, phonon Boltzmann transport with three-phonon scattering and randomly sampled four-phonon processes, after a fit of force constants to given forces (6 atoms, 2,057 three-phonon q-points): 3.8 min on 16 vCPUs (AMD EPYC).", "Together these used 2.0 vCPU-hours."]}}